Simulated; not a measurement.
{"formula": "KLaTe2", "space_group": "R-3m", "property": "point defect", "of": {"defect": "I on Te's site"}, "method": {"name": "r²SCAN+rVV10 supercell at one k-point, searched from several starting structures in PBEsol, corrected for its size, and set against HSE06's band edges", "program": "VASP 6.6.1, with our DFT code for the band edges and the permittivity, and pydefect 0.10.1 for the correction"}, "notes": ["Charges from +1 to −1 were calculated, in a supercell of 48 atoms whose images lie 12.7 Å apart. There, at one mean-value k-point, away from Γ, VASP relaxed ten defect structures with PBEsol, and then, with r²SCAN+rVV10, the best at each charge that the defect held. A relaxation stops, often at its first step in the second functional, once it is predicted to gain under 4 meV more in the first or 8 meV in the second, and that gain is counted. One that runs out of steps may have up to 50 meV left. The size correction (after Kumagai and Oba) uses a static permittivity of 7.5 to 13.7 by axis.", "Only the nearest neighbours are listed, so longer bonds may be left out.", "The remaining notes are on the crystal's structure and ground state.", "The gap in r²SCAN+rVV10 is typically 20 to 30% too narrow, by our tests.", "With spin–orbit coupling a gap in r²SCAN+rVV10 is usually too narrow, so it needn't be nearer the real one than the gap without."], "caution": "Some of these results are doubtful; see the notes after them.", "values": {"host_band_gap_eV": 2.2, "stable_charges": [1, 0], "transition_levels": [{"charges": "+1/0", "above_valence_band_eV": 2.14, "below_conduction_band_eV": 0.06, "kind": "shallow donor"}], "formation_energy_with_fermi_level_at_valence_band_top_eV": {"+1": -1.28, "0": 0.86}, "formation_energy_with_fermi_level_in_mid_gap_eV": -0.18, "growth_for_these_energies": {"favours_the_defect": "most", "chemical_potentials_from_elements_at_0_K_eV": {"I": -2.17, "Te": -2.08}, "in_equilibrium_with": ["solid KI from the Materials Project", "solid LaTe from the Materials Project"]}}, "structure": {"cell": {"a": 4.686, "c": 24.219}, "sites": [["K", "3a", 0, 0, 0], ["La", "3b", 0, 0, 0.5], ["Te", "6c", 0, 0, 0.2402]], "relaxed_in": "r²SCAN+rVV10", "starting_structure": "a measured one from the Crystallography Open Database"}, "ground_state": {"method": "r²SCAN+rVV10", "program": "our DFT code", "energy_above_hull_meV_per_atom": 0, "magnetic_order": "none"}, "notes_on_the_results": {"notes": ["Aligned by the mean electrostatic potential, HSE06's valence-band top lies 0.18 eV below r²SCAN+rVV10's, and its conduction-band bottom 0.11 eV above r²SCAN+rVV10's, whose gap is 1.91 eV with the supercell's settings. These values leave out spin–orbit coupling, which narrows the ground state's gap by 0.25 eV. Unless it is said below, a deep level stays put while those edges move, so its depth changes by that edge's shift.", "The level (+1/0) is shallow: no deeper state of its electron was found by a search that began in PBEsol, and a hydrogen-like model with a calculated band mass of 0.55 free-electron masses binds it by roughly 0.06 eV.", "At a charge of +1, it has 3 La at 3.42 Å and 3 K at 3.60 Å, where Te had 3 La at 3.24 Å and 3 K at 3.52 Å.", "Much of the conduction-band bottom lies on La, whose 4f levels r²SCAN+rVV10 misplaces, so the defect's levels are less sure than usual. At a charge of −1 the extra electrons spread widely from each of the search's usual starting structures that settled in PBEsol, whose conduction band lies too low. So four distorted starting structures were relaxed again at a k-point where that band lies 0.28 eV higher. None gave a settled structure with those electrons localised in the gap. A DX centre isn't ruled out.", "I₂ is taken as no richer than at 1000 K and 1 bar, and all else is at 0 K. With the Fermi level less than 1.28 eV above the valence-band top its energy is below zero, so it would form until it had pushed the Fermi level back."], "on_the_method": {"known_error": "Twenty donors' levels were 0.15 eV from measured ones on average, but the seven deeper than 0.1 eV were 0.4 off and the worst 1.4; formation energies were 0.5 eV off for Schottky and Frenkel pairs, nearly all in halides, and a like calculation of neutral oxygen vacancies was 0.8 eV off."}}, "run_times": {"this_property": ["Our DFT code, r²SCAN single point, 2 runs (4 atoms): 5 s (64 k-points) and 7 s (256 k-points) on 4 vCPUs (AMD EPYC).", "Our DFT code, r²SCAN single point with band energies, 2 runs (4 atoms, 64 k-points): 5 s (bands at 13 k-points) and 7 s (bands at 48 k-points) on 4 vCPUs (AMD EPYC).", "Our DFT code, HSE06 single point with band energies (4 atoms, 64 k-points, bands at 1 k-point): 24 s on 16 vCPUs (AMD EPYC).", "Our DFT code, r²SCAN single point with band energies (4 atoms, 108 k-points, bands at 4 k-points): 6 s on 4 vCPUs (AMD EPYC).", "Our DFT code, r²SCAN DFPT Γ-point phonons, permittivity and Born charges with their ground state (4 atoms, 108 k-points, further k-points of its own for the field's response): 29 s on 4 vCPUs (AMD EPYC).", "pydefect, finite-size charge corrections, 9 runs: 2 to 3 s each on 4 vCPUs (AMD EPYC), summing to 20 s.", "Its runs, timed or not, include those on the perfect crystal, and any on an element, but not those behind its hull of competing phases."]}}